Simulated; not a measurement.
{"formula": "LiPbScO4", "space_group": "Imma", "property": "Bader charges", "method": {"name": "r²SCAN, with Bader's analysis of the density", "program": "our DFT code", "known_error": "In our tests on over 100 crystals, our DFT code's and VASP's mean charges of an element differed by 0.01 e in the median, and by about 0.3 e at most, in perchlorates, where our DFT code's match a calculation with all the electrons."}, "notes": ["Sites are numbered by element in the order of the structure's list, and are given only where an element's atoms differ by 0.05 e or more.", "A Bader charge is not an oxidation state: in a salt it's usually smaller, and in an alloy it also counts how the atoms share the space.", "Our own script averages the atoms' charges, and gives any maximum of the density on a bond between two like atoms of a non-metal or metalloid to those atoms.", "The values leave out spin–orbit coupling.", "The remaining notes are on the crystal's structure and ground state.", "The gap in r²SCAN is typically 20 to 30% too narrow, by our tests."], "values": {"mean_charges_e": {"Li": 0.92, "Pb": 2.07, "Sc": 2.1, "O": -1.27}, "charges_of_unlike_sites_e": {"O1": -1.31, "O2": -1.23}, "mean_basin_volumes_Å3": {"Li": 3.7, "Pb": 13.9, "Sc": 8.4, "O": 16.4}}, "structure": {"cell": {"a": 6.287, "b": 6.497, "c": 8.975}, "sites": [["Li", "4e", 0, 0.25, 0.6305], ["Pb", "4a", 0, 0, 0], ["Sc", "4c", 0.25, 0.25, 0.25], ["O", "8h", 0, 0.0312, 0.2408], ["O", "8i", 0.2359, 0.25, 0.0098]], "relaxed_in": "r²SCAN", "starting_structure": "a calculated one from the Alexandria database"}, "ground_state": {"method": "r²SCAN", "program": "our DFT code", "energy_above_hull_meV_per_atom": 62, "magnetic_order": "none"}, "run_times": {"this_property": ["Our DFT code, r²SCAN single point with Bader charges (14 atoms, 192 k-points): 26 s on 4 vCPUs (Intel Xeon)."]}}